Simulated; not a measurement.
{"formula": "CuNiS2", "space_group": "P-4m2", "property": "plasma frequency and Fermi velocity", "method": {"name": "r²SCAN", "program": "The DFT code and BoltzTraP2 26.3.1", "known_error": "In our tests on 28 metals, its plasma frequencies missed the measured ones by 13% in the median and were mostly too high, most of all in the magnets Fe and FeSn, at 1.7 and 2.6 times the measured."}, "notes": ["BoltzTraP2 interpolated the bands from 212 irreducible k-points. The sums over the Fermi surface are at 300 K, without spin–orbit coupling. The plasma frequency is Drude's, unscreened. All electrons are taken to have one mean free path λ, which isn't calculated. Correlations that make electrons heavier are left out.", "These are the figures of the magnetic order that is given, and can change much with that order.", "The remaining notes are on the crystal's structure and ground state.", "Without a U, r²SCAN can turn an insulating sulfide or selenide with moments into a metal, as r²SCAN did GaV₄S₈ in our tests, though most such metals had no gap in HSE06 either.", "r²SCAN can give a metal moments that are too large, or that the real one lacks, and can choose the wrong order."], "caution": "The crystal's structure or ground state is in some doubt; see the notes after the results.", "values": {"plasma_frequency_eV": 2.34, "rms_fermi_velocity_1e5_m_per_s": 2.31, "resistivity_times_mean_free_path_1e-16_ohm_m2": 22.1, "lowest_plasma_frequency_eV": 1.6, "highest_plasma_frequency_eV": 2.63, "resistivity_times_mean_free_path_along_best_axis_1e-16_ohm_m2": 17.8, "resistivity_times_mean_free_path_along_worst_axis_1e-16_ohm_m2": 42.7}, "structure": {"cell": {"a": 3.628, "c": 5.108}, "sites": [["Cu", "1a", 0, 0, 0], ["Ni", "1c", 0.5, 0.5, 0.5], ["S", "2g", 0, 0.5, 0.2608]], "relaxed_in": "r²SCAN", "starting_structure": "a calculated one from the Alexandria database"}, "ground_state": {"method": "r²SCAN", "program": "dft", "energy_above_hull_meV_per_atom": 32, "magnetic_order": "antiferromagnetic"}, "notes_on_the_results": {"notes": ["The plasma frequency is 2.63 eV in the ab plane and 1.60 along c, with a root mean square of 2.34. On their own k-mesh, these sums have 0.66 states per eV and atom at the Fermi level.", "The resistivity times λ is 17.8 × 10⁻¹⁶ Ω m² in the ab plane and 42.7 along c, with a harmonic mean of 22.1.", "The remaining notes are on the crystal's structure and ground state.", "Another structure of this formula, one from Alexandria in space group Cmc2_1, lies 12 meV per atom below the crystal."]}, "run_times": {"this_property": ["r²SCAN single point with band energies, 5 runs (16 atoms, 800 k-points, spin-polarised): from 63 s (bands at 46 k-points) to 3.4 min (bands at 320 k-points) on 16 vCPUs, summing to 9.8 min.", "BoltzTraP2, band interpolation and Boltzmann transport, 3 runs (16 atoms): from 5 s (22 bands, 46 irreducible k-points) to 6 s (22 bands, 212 irreducible k-points) on 4 vCPUs (AMD EPYC), summing to 16 s.", "Together these used 2.6 vCPU-hours."]}}